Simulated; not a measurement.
{"material": "V₃Sn on 3C-SiC(001)", "family": "contacts to silicon carbide", "design": {"semiconductor": "3C-SiC", "face": "(001)", "contact": "V3Sn"}, "name": "V₃Sn on 3C-SiC(001)", "semiconductor": "3C-SiC", "semiconductor_face": "(001)", "contact": "V3Sn", "contact_structure": "relaxed from COD 1540204", "contact_space_group": "Pm-3n", "spin": "none, so any magnetic order is left out", "terminating_element": null, "segregated_element": null, "method": "Periodic cells of alternating semiconductor and contact, each with two interfaces and its own orientation of the contact, which takes the strain. The learned potential PET-MAD chose each cell's endings and arrangement. Our DFT code then relaxed all but the semiconductor's middle in r²SCAN (PAW, 480 eV). A barrier joins r²SCAN's Fermi level to the bulk's HSE06 band edges through the electrostatic potential in that middle, with spin–orbit coupling in the valence edge. It and the interface energy are means of the cell's two interfaces. The interface energy is against the bulk semiconductor and the strained contact, whose strain energy is the learned potential's, at the chemical potentials given, which are in the middle of any range that is left free, and against the pure element for any added atoms. That with no reservoir has each cell at the potentials that favour it least, of those that the two crystals allow. A relaxation has settled once its forces are under 0.12 eV/Å and the next step promises under 0.03 eV, or once they are under 0.35 eV/Å and two steps have gained under 0.03 eV.", "check_against_measurements": {"summary": "This method failed its comparison with measurements on such contacts. Against 8 published barriers of cleanly laid or reacted contacts on bare 6H-SiC, it was 0.39 eV off (root mean square), and 0.18 eV too high on average. Seven more, on oxygen-covered 3C-SiC, were 0.71 eV too low. Over all 15, the difference between two contacts was 0.51 eV off, which is worse than the 0.41 eV of predicting none, and had the right sign in only 12 of 23 pairs that differ by 0.2 eV or more. Most compounds, and interface energies, are unchecked. The calculated gaps are 0.11 to 0.14 eV under the measured ones in Hara's thesis (Kyoto University). So these values are this method's, and aren't known to be a real contact's.", "properties": {}}, "notes": ["with one cell, the barrier is that of the arrangement found, and another search could give a different one", "every interface is clean and at 0 K; the search lets the outer 3 to 4 Å of each crystal mix, which for a reactive metal can take up most or all of the contact, as that may be only 11 Å thick", "the search is short and can miss the lowest arrangement, and the barriers have no image lowering or band bending", "the k-mesh is shifted to leave out the zone's centre, so states at a band's very edge aren't sampled; a negative barrier means that the Fermi level lies in the band, and its size is rough", "VASP supplied the band edges' small steps from the k-mesh to the true extrema, and the spin–orbit shift"], "electron_barrier_eV": 0.27, "hole_barrier_eV": 1.95, "hse06_band_gap_eV": 2.22, "interface_energy_J_per_m2": 2.03, "interface_energy_with_no_reservoir_J_per_m2": 2.31, "values_are": "means over the cells", "cells_without_a_result": 0, "barrier_standard_error_eV": 0.27, "barrier_standard_error_is": "from the 0.27 eV by which such a contact's cells usually scatter", "chemical_potentials_against_the_elements_eV": {"Si": -0.36, "C": -0.36, "V": -0.09, "Sn": -0.27}, "cells": [{"contact_face": "(100)", "contact_strains_percent": [-1.4, -1.4], "area_angstrom2": 47.4, "formula": "C50Si54Sn10V33", "electron_barrier_eV": 0.27, "hole_barrier_eV": 1.95, "interface_energy_J_per_m2": 2.03, "k_mesh": [4, 4, 1], "largest_force_eV_per_angstrom": 0.11, "relaxation_settled": true, "thickest_mixed_layer_angstrom": 0.0, "contact_atoms": 43, "contact_atoms_over_3.6_angstrom_from_the_semiconductors": 26, "structure_from_the_learned_potential": {"lattice_angstrom": [[3.079, 6.157, 0.0], [-6.157, 3.079, 0.0], [-0.586, 1.067, 36.493]], "species": ["V", "V", "V", "V", "Sn", "Sn", "V", "V", "V", "V", "Si", "Si", "Si", "Si", "Si", "C", "C", "C", "C", "C", "Si", "Si", "Si", "Si", "Si", "C", "C", "C", "C", "C", "Si", "Si", "Si", "Si", "Si", "C", "C", "C", "C", "C", "Si", "Si", "Si", "Si", "Si", "C", "C", "C", "C", "C", "Si", "Si", "Si", "Si", "Si", "C", "C", "C", "C", "C", "Si", "Si", "Si", "Si", "Si", "C", "C", "C", "C", "C", "Si", "Si", "Si", "Si", "Si", "C", "C", "C", "C", "C", "Si", "Si", "Si", "Si", "Si", "C", "C", "C", "C", "C", "Si", "Si", "Si", "Si", "Si", "C", "C", "C", "C", "C", "Si", "Si", "Si", "Si", "Si", "C", "C", "C", "C", "C", "Si", "Si", "Si", "Si", "V", "V", "V", "V", "Sn", "V", "V", "V", "Sn", "V", "V", "V", "V", "Sn", "Sn", "V", "V", "V", "V", "V", "V", "Sn", "Sn", "V", "V", "V", "V", "V", "V", "Sn", "Sn", "V", "V"], "cartesian_positions_angstrom": [[-0.735, 3.816, -13.961], [-2.324, 8.524, -13.962], [-4.977, 4.989, -12.961], [-1.152, 1.205, -12.948], [1.542, 4.638, -12.854], [-3.068, 3.094, -12.751], [-0.439, 6.606, -12.521], [-2.623, 5.752, -12.52], [-5.778, 2.968, -11.485], [-0.318, 3.183, -11.446], [-4.283, 4.765, -10.458], [-1.857, 1.39, -10.461], [-1.74, 4.797, -10.313], [-1.342, 7.521, -10.31], [1.586, 4.633, -10.266], [-4.61, 3.102, -9.389], [-1.548, 3.062, -9.39], [1.542, 3.091, -9.23], [1.526, 6.158, -9.211], [-1.539, 6.159, -9.083], [-3.078, 3.082, -8.248], [-0.025, 3.064, -8.202], [-6.134, 3.104, -8.201], [-3.091, 6.178, -8.097], [0.01, 6.144, -8.091], [0.0, 1.544, -7.105], [-3.091, 4.595, -7.096], [-3.069, 1.571, -7.092], [-3.077, 7.735, -7.076], [-0.004, 4.585, -7.073], [-1.537, 1.55, -5.993], [-4.621, 4.612, -5.993], [-1.547, 4.606, -5.989], [-1.534, 7.714, -5.989], [1.539, 4.619, -5.981], [-4.62, 3.084, -4.898], [1.544, 3.075, -4.906], [1.535, 6.164, -4.907], [-1.538, 3.078, -4.899], [-1.54, 6.16, -4.914], [0.0, 6.157, -3.81], [-3.079, 3.079, -3.81], [-3.079, 6.157, -3.81], [0.0, 0.0, -3.81], [0.0, 3.079, -3.81], [-3.079, 1.539, -2.721], [-3.079, 4.618, -2.721], [-3.079, 7.696, -2.721], [0.0, 1.539, -2.721], [0.0, 4.618, -2.721], [1.539, 4.618, -1.633], [-1.539, 1.539, -1.633], [-1.539, 4.618, -1.633], [-1.539, 7.696, -1.633], [-4.618, 4.618, -1.633], [1.539, 6.157, -0.544], [-1.539, 3.079, -0.544], [-1.539, 6.157, -0.544], [-4.618, 3.079, -0.544], [1.539, 3.079, -0.544], [-3.079, 6.157, 0.544], [0.0, 0.0, 0.544], [0.0, 3.079, 0.544], [0.0, 6.157, 0.544], [-3.079, 3.079, 0.544], [-3.079, 7.696, 1.633], [0.0, 1.539, 1.633], [0.0, 4.618, 1.633], [-3.079, 1.539, 1.633], [-3.079, 4.618, 1.633], [-1.539, 4.618, 2.721], [-1.539, 7.696, 2.721], [-4.618, 4.618, 2.721], [1.539, 4.618, 2.721], [-1.539, 1.539, 2.721], [-1.539, 6.157, 3.81], [-4.618, 3.079, 3.81], [1.539, 3.079, 3.81], [1.539, 6.157, 3.81], [-1.539, 3.079, 3.81], [-0.001, 3.079, 4.896], [0.002, 6.154, 4.896], [-3.078, 3.075, 4.897], [-3.079, 6.156, 4.895], [0.0, -0.002, 4.897], [-0.003, 1.541, 5.99], [-3.079, 7.692, 5.991], [-3.081, 4.618, 5.99], [0.002, 4.617, 5.993], [0.001, 7.691, 5.993], [-1.538, 4.625, 7.071], [-1.54, 7.681, 7.072], [-4.622, 4.624, 7.074], [-1.538, 1.527, 7.078], [1.542, 4.609, 7.084], [-4.625, 3.07, 8.147], [-1.536, 3.084, 8.157], [1.541, 6.147, 8.18], [-4.614, 6.151, 8.188], [-1.537, 6.153, 8.188], [-3.084, 3.098, 9.19], [-3.063, 9.207, 9.242], [-0.021, 3.108, 9.264], [-3.068, 6.132, 9.292], [0.004, 6.132, 9.288], [0.007, 1.513, 10.283], [0.002, 7.689, 10.348], [-0.032, 4.62, 10.373], [-3.078, 7.698, 10.388], [-3.062, 4.629, 10.419], [-4.687, 5.014, 11.398], [1.484, 4.398, 11.436], [-1.432, 1.605, 11.443], [-1.594, 7.191, 11.498], [-3.256, 3.04, 11.684], [-1.359, 4.691, 12.0], [-5.915, 3.141, 12.366], [0.52, 3.054, 13.592], [0.828, 5.83, 13.677], [-1.738, 2.353, 13.726], [-1.099, 7.726, 13.878], [-3.32, 6.998, 13.888], [-3.69, 4.272, 13.949], [0.114, 0.261, 14.956], [-1.336, 4.985, 14.998], [0.578, 6.857, 16.248], [-4.046, 5.352, 16.365], [-0.568, 2.638, 16.164], [-2.124, 7.264, 16.356], [1.326, 4.608, 16.164], [-3.266, 3.031, 16.319], [-1.363, 4.907, 17.471], [0.181, 0.375, 17.499], [0.566, 2.993, 18.661], [-0.989, 7.61, 18.847], [0.957, 5.688, 18.708], [-3.655, 4.153, 18.793], [-3.243, 6.861, 18.844], [-1.722, 2.234, 18.661], [-1.356, 4.993, 20.024], [0.191, 0.251, 20.019], [0.566, 6.837, 21.187], [-4.038, 5.292, 21.261], [-0.583, 2.619, 21.108], [-2.122, 7.237, 21.401], [1.344, 4.559, 21.192], [-3.285, 3.025, 21.265]]}, "structure_relaxed_in_r2scan": {"lattice_angstrom": [[3.079, 6.157, 0.0], [-6.157, 3.079, 0.0], [-0.598, 1.074, 36.53]], "species": ["V", "V", "V", "V", "Sn", "Sn", "V", "V", "V", "V", "Si", "Si", "Si", "Si", "Si", "C", "C", "C", "C", "C", "Si", "Si", "Si", "Si", "Si", "C", "C", "C", "C", "C", "Si", "Si", "Si", "Si", "Si", "C", "C", "C", "C", "C", "Si", "Si", "Si", "Si", "Si", "C", "C", "C", "C", "C", "Si", "Si", "Si", "Si", "Si", "C", "C", "C", "C", "C", "Si", "Si", "Si", "Si", "Si", "C", "C", "C", "C", "C", "Si", "Si", "Si", "Si", "Si", "C", "C", "C", "C", "C", "Si", "Si", "Si", "Si", "Si", "C", "C", "C", "C", "C", "Si", "Si", "Si", "Si", "Si", "C", "C", "C", "C", "C", "Si", "Si", "Si", "Si", "Si", "C", "C", "C", "C", "C", "Si", "Si", "Si", "Si", "V", "V", "V", "V", "Sn", "V", "V", "V", "Sn", "V", "V", "V", "V", "Sn", "Sn", "V", "V", "V", "V", "V", "V", "Sn", "Sn", "V", "V", "V", "V", "V", "V", "Sn", "Sn", "V", "V"], "cartesian_positions_angstrom": [[-0.746, 3.82, -13.975], [-2.308, 8.479, -13.967], [-4.968, 4.987, -12.906], [-1.169, 1.182, -12.901], [1.541, 4.627, -12.856], [-3.068, 3.084, -12.797], [-0.473, 6.62, -12.553], [-2.598, 5.713, -12.564], [-5.69, 2.935, -11.537], [-0.445, 3.219, -11.527], [-4.298, 4.791, -10.46], [-1.85, 1.363, -10.46], [-1.756, 4.807, -10.321], [-1.318, 7.507, -10.319], [1.55, 4.623, -10.263], [-4.616, 3.1, -9.398], [-1.54, 3.058, -9.399], [1.568, 3.088, -9.2], [1.51, 6.15, -9.193], [-1.538, 6.157, -9.081], [-3.078, 3.079, -8.258], [-0.013, 3.061, -8.204], [-6.143, 3.098, -8.202], [-3.081, 6.177, -8.083], [0.003, 6.138, -8.081], [0.0, 1.54, -7.097], [-3.084, 4.588, -7.088], [-3.073, 1.57, -7.087], [-3.072, 7.734, -7.063], [-0.006, 4.58, -7.062], [-1.537, 1.548, -5.995], [-4.62, 4.61, -5.996], [-1.546, 4.6, -5.985], [-1.532, 7.714, -5.985], [1.539, 4.618, -5.981], [-4.62, 3.084, -4.893], [1.546, 3.073, -4.903], [1.534, 6.162, -4.903], [-1.538, 3.074, -4.892], [-1.539, 6.157, -4.909], [0.0, 6.157, -3.81], [-3.079, 3.079, -3.81], [-3.079, 6.157, -3.81], [0.0, 0.0, -3.81], [0.0, 3.079, -3.81], [-3.079, 1.539, -2.721], [-3.079, 4.618, -2.721], [-3.079, 7.696, -2.721], [0.0, 1.539, -2.721], [0.0, 4.618, -2.721], [1.539, 4.618, -1.633], [-1.539, 1.539, -1.633], [-1.539, 4.618, -1.633], [-1.539, 7.696, -1.633], [-4.618, 4.618, -1.633], [1.539, 6.157, -0.544], [-1.539, 3.079, -0.544], [-1.539, 6.157, -0.544], [-4.618, 3.079, -0.544], [1.539, 3.079, -0.544], [-3.079, 6.157, 0.544], [0.0, 0.0, 0.544], [0.0, 3.079, 0.544], [0.0, 6.157, 0.544], [-3.079, 3.079, 0.544], [-3.079, 7.696, 1.633], [0.0, 1.539, 1.633], [0.0, 4.618, 1.633], [-3.079, 1.539, 1.633], [-3.079, 4.618, 1.633], [-1.539, 4.618, 2.721], [-1.539, 7.696, 2.721], [-4.618, 4.618, 2.721], [1.539, 4.618, 2.721], [-1.539, 1.539, 2.721], [-1.539, 6.157, 3.81], [-4.618, 3.079, 3.81], [1.539, 3.079, 3.81], [1.539, 6.157, 3.81], [-1.539, 3.079, 3.81], [-0.001, 3.081, 4.898], [0.002, 6.156, 4.897], [-3.078, 3.079, 4.9], [-3.079, 6.158, 4.897], [0.0, 0.0, 4.9], [-0.002, 1.544, 5.989], [-3.078, 7.694, 5.988], [-3.08, 4.622, 5.99], [0.001, 4.619, 5.989], [0.002, 7.694, 5.988], [-1.539, 4.634, 7.075], [-1.537, 7.687, 7.073], [-4.623, 4.63, 7.078], [-1.539, 1.534, 7.078], [1.542, 4.614, 7.08], [-4.624, 3.074, 8.149], [-1.544, 3.092, 8.157], [1.541, 6.151, 8.165], [-4.613, 6.16, 8.184], [-1.535, 6.164, 8.187], [-3.087, 3.109, 9.198], [-3.075, 9.214, 9.238], [-0.024, 3.12, 9.261], [-3.064, 6.145, 9.296], [0.014, 6.134, 9.285], [-0.013, 1.523, 10.266], [0.005, 7.701, 10.335], [-0.001, 4.631, 10.356], [-3.08, 7.708, 10.39], [-3.074, 4.631, 10.404], [-4.692, 4.996, 11.367], [1.48, 4.399, 11.433], [-1.419, 1.639, 11.463], [-1.576, 7.182, 11.472], [-3.257, 3.025, 11.682], [-1.361, 4.684, 12.02], [-5.93, 3.14, 12.372], [0.522, 3.06, 13.534], [0.841, 5.822, 13.68], [-1.739, 2.343, 13.736], [-1.126, 7.703, 13.83], [-3.306, 6.998, 13.898], [-3.685, 4.268, 13.94], [0.122, 0.254, 14.958], [-1.327, 4.978, 14.987], [0.598, 6.826, 16.25], [-4.026, 5.316, 16.354], [-0.561, 2.631, 16.181], [-2.111, 7.256, 16.351], [1.328, 4.608, 16.157], [-3.272, 3.04, 16.292], [-1.381, 4.908, 17.465], [0.17, 0.342, 17.488], [0.547, 2.968, 18.72], [-0.973, 7.596, 18.833], [0.954, 5.664, 18.709], [-3.663, 4.133, 18.786], [-3.263, 6.833, 18.836], [-1.714, 2.213, 18.725], [-1.348, 4.946, 20.024], [0.168, 0.276, 20.016], [0.573, 6.807, 21.189], [-4.03, 5.266, 21.255], [-0.582, 2.609, 21.182], [-2.121, 7.229, 21.368], [1.339, 4.574, 21.2], [-3.294, 3.038, 21.261]]}}], "notes_on_the_results": {"notes": ["the search could add or remove atoms at the chemical potentials given, as if from a reservoir, and the interface energy includes what that gained; had the two crystals been their only source, with pure elements left over, the same cells would give 2.31 J/m², or less if those elements reacted in turn"]}, "run_times": ["structure search with the learned potential PET-MAD (147 atoms): 825 s on 16 vCPUs (AMD EPYC).", "r²SCAN relaxation in our DFT code (147 atoms): 175 s on 16 vCPUs (Intel Xeon).", "r²SCAN single point in our DFT code (147 atoms): 1,040 s on 16 vCPUs (Intel Xeon)."]}